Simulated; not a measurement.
{"formula": "La0.375Y0.625ScO3", "space_group": "Pnma", "property": "random alloy", "of": {"alloy": "La1-xYxScO3", "x": 0.625}, "method": {"name": "r²SCAN on a special quasirandom cell of 120 atoms, at 0 K and without the entropy of mixing; the gap is HSE06's without spin–orbit coupling, self-consistent on one k-point, plus what a dense mesh adds in the end members, and with degenerate band edges averaged", "program": "The DFT code, and icet 4.0 for the arrangement", "known_error": "In our tests on 19 crystals other than halides to which it gave over 6 eV, HSE06 missed the measured gap, mostly an edge of absorption, by 0.65 eV on average, and was usually too narrow; in 15 alloys, mostly of tetrahedral semiconductors, its bowing was 0.2 eV off on average."}, "notes": ["A point with no name holds a band edge of an end member, and in the alloy may lie on a valley's slope.", "Coordinates of k are in the reciprocal axes of the conventional cell."], "caution": "Some of these results are doubtful; see the notes after them.", "values": {"band_gap_eV": 6.04, "band_gap_with_spin_orbit_eV": 6.03, "gap_type": null, "valence_top_at": "Γ", "conduction_bottom_at": "Γ", "gaps_to_the_conduction_edge_at_other_points_eV": {"near k = (0.05, 0.04, 0.25)": 6.09, "zone-boundary point k = (0.5, 0, 0.5)": 6.4}, "bowing_at_this_x_eV": 0.45, "end_members_gaps_in_this_structure_eV": {"LaScO3": 5.85, "YScO3": 6.33}, "mixing_energy_meV_per_atom": 11.8, "interaction_parameter_eV_per_shared_site": 0.252, "formation_energy_eV_per_atom": -3.833, "density_g_per_cm3": 5.26, "volume_Å3_per_atom": 12.68, "volume_above_vegards_law_percent": 0.2}, "structure": {"cell": {"a": 5.751, "b": 7.985, "c": 5.52}, "sites": [[{"La": 0.375, "Y": 0.625}, "4c", 0.0562, 0.25, 0.4827], ["Sc", "4a", 0, 0, 0], ["O", "4c", 0.4524, 0.25, 0.6179], ["O", "8d", 0.1984, 0.5626, 0.6967]], "relaxed_in": "r²SCAN", "starting_structure": "one between the relaxed LaScO3 and YScO3, both begun in the structure of LaScO3, which is a measured one from the Crystallography Open Database"}, "ground_state": {"method": "r²SCAN", "program": "dft", "energy_above_hull_meV_per_atom": 21}, "notes_on_the_results": {"notes": ["The direct and indirect gaps are too close to tell which is the smaller.", "Among measured and predicted phases the hull is of Y3ScO6 (R-3), LaScO3 (Pnma) and Sc2O3 (Ia-3), and lies 9 meV per atom below the end members in this structure, from which the mixing energy is taken.", "The structure is the supercell's average, in LaScO3's symmetry, and the atoms lie up to 0.17 Å from its sites. A learned potential took the relaxation's first steps, and DFT finished it.", "The formation energy is relative to hcp Y (ferromagnetic in r²SCAN, unlike the real metal; the moments lower that metal by about 40 meV per Y atom), double hcp La, hcp Sc (ferromagnetic in r²SCAN, unlike the real metal; the moments lower that metal by about 40 meV per Sc atom) and O₂ molecules."]}, "run_times": {"this_property": ["r²SCAN single point, 2 runs (20 atoms): 14 s (36 k-points, spin-polarised) and 15 s (150 k-points) on 4 vCPUs (AMD EPYC).", "r²SCAN relaxation (20 atoms, 36 k-points, 5 steps): 15 s on 4 vCPUs (AMD EPYC).", "r²SCAN single point with band energies (20 atoms, 36 k-points, bands at 72 k-points): 9 s on 16 vCPUs (AMD EPYC).", "r²SCAN single point with band energies, 2 runs (20 atoms, 36 k-points): 11 s (bands at 15 k-points) and 14 s (bands at 19 k-points) on 4 vCPUs (AMD EPYC).", "The learned potential PET-MAD, first guess at the structure, which DFT may not use (20 atoms): 13 s on 4 vCPUs (Intel Xeon).", "r²SCAN single point, 5 runs (20 atoms): from 13 s (48 k-points) to 20 s (36 k-points, spin-polarised) on 4 vCPUs (AMD EPYC), summing to 86 s.", "r²SCAN relaxation, 2 runs (20 atoms): 15 s (24 k-points, 5 steps) and 17 s (36 k-points, 4 steps) on 4 vCPUs (AMD EPYC).", "r²SCAN relaxation (120 atoms, 2×2×2 k-mesh, 5 steps): 70 s on 16 vCPUs (AMD EPYC).", "r²SCAN single point with band energies, 2 runs: 6 s (20 atoms, 36 k-points, bands at 70 k-points) and 36 s (120 atoms, 1 k-point, bands at 7 k-points) on 16 vCPUs (AMD EPYC).", "r²SCAN single point with band energies, 3 runs (20 atoms, bands at 4 k-points): from 4 s (6 k-points) to 9 s (36 k-points) on 4 vCPUs (AMD EPYC), summing to 17 s.", "The learned potential PET-MAD, relaxations of the shaken end members, with the choice of their supercell (120 atoms): 41 s on 4 vCPUs (Intel Xeon).", "HSE06 single point with band energies, 4 runs (20 atoms, bands at 4 k-points): from 13 s (24 k-points) to 23 s (6 k-points) on 16 vCPUs (AMD EPYC), summing to 73 s.", "icet and the learned potential PET-MAD, search for a special quasirandom structure, and its relaxation to start DFT from (120 atoms): 44 s on 4 vCPUs (Intel Xeon).", "r²SCAN+SOC single point with band energies, 2 runs (20 atoms, 6 k-points, bands at 4 k-points): 19 to 21 s each on 4 vCPUs (AMD EPYC).", "HSE06 single point with unfolded bands (120 atoms, 1 k-point, bands at 4 k-points): 40 min on 16 vCPUs (AMD EPYC).", "Together these used 12 vCPU-hours.", "Its runs, timed or not, include those on its pure end members."]}}